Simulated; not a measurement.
{"property": "XPS core-level shifts at a defect", "host": "bixbyite In₂O₃", "formula": "In2O3", "space_group": "Ia-3", "defect": "a vacancy of In next to an interstitial H", "symbol": "v_In–H_i(-2)", "charge": -2, "series": ["Core-level shifts of the host's atoms around an interstitial guest next to a vacancy of In in bixbyite In₂O₃"], "method": "Every value is calculated by DFT, and not measured, in the plane-wave PAW program VASP 6.6.1. The cell has 160 sites, on a lattice from r²SCAN in our DFT code, with one mean-value k-point, a cutoff of 410 eV and the PAW files H, In_d and O. The start is the lowest state of this charge in an earlier search of many sites, shapes and spins, in r²SCAN and HSE06. Its relaxation is in the meta-GGA r²SCAN, as a closed shell. That state's bonds, charges and core levels are used to choose at most three atoms, within 5.5 Å of the defect. On that structure, r²SCAN, the screened hybrid HSE06 and the GGA PBEsol give each one's binding energy as the difference of two total energies (ΔSCF), without and with a whole core hole. Its electron leaves the cell, the valence electrons relax, and the atoms and the other core electrons are held. The hole has no spin, and there is no spin–orbit coupling. Such an energy holds a constant of the PAW file, so only its shift is given, from a reference in the same supercell. Our own code aligns each cell with the perfect one by its far atoms' core levels, and takes out the potential of a charged defect's images, as Kumagai and Oba's point charges (Phys. Rev. B 89, 195205) in the crystal's calculated static permittivity. Bader charges are from critic2, with the smooth valence density summed in the whole density's basins, so they can differ from all-electron ones. The warm-ups start from neutral atoms' density, which in a charged cell draws a harmless warning from VASP's mixer (BRMIX).", "definitions": "A positive shift is to a higher binding energy. It's that between two peaks of one sample, with one Fermi level, in the limit of few defects. A defect that moves the Fermi level also moves all the peaks together, which isn't counted. A charged defect's own potential is counted, with no screening by free carriers or by a nearby defect of the other sign. The initial-state part is from the Kohn–Sham core level in the ground state, and the screening part is the rest, which is negative where the electrons screen the hole better than at the reference. The final state is the one that an SCF with a closed shell reached, and there are no satellites, widths or intensities. Few atoms lie beside a dilute defect, so a shift doesn't show that its peak could be seen. A small v is a vacancy.", "lab_check": "This method missed its lab check, whose mark was a mean miss of 25%. On 36 shifts of a host's atom with one or two known bonds changed, r²SCAN's mean miss was 0.63 eV, or 56% of the measured shifts' mean size (59% in HSE06 and 52% in PBEsol). Of the 34 that were measured at 0.3 eV or more, it gave 33 the right sign and 1 almost no shift, but it gave the smaller shift of Si–H in silicon the wrong sign. All are lines of O, C, Si, Ge or As, so no metal's line was checked, and none was measured at a lone defect in a bulk crystal. They are of the same bond at a surface, at an interface or in a film, where its strain, screening and charge differ. Our shift was too large in 13 of the 14 where our defect was charged (mostly O–H), and too small in 15 of the 22 where it was neutral. On 6 shifts between two forms of a guest, mostly in heavily doped or implanted samples, r²SCAN's mean miss was 2.55 eV (89%), with every sign right. Most of that miss is from two shifts in SiO₂ between forms of opposite charge, which it made about 2.5 times too large.", "known_error": "In our tests in r²SCAN, a cell about twice as large moved 35 shifts at 16 charged defects by a mean 0.02 eV (1.5% of their mean size) and at most 0.08, and 12 shifts at 6 neutral ones by a mean 0.04 eV (6%) and at most 0.15, at a deep defect in silicon. A cutoff of 600 eV with harder PAW files for the light elements moved 20 shifts by a mean 0.01 eV (0.7%). Like atoms' core levels in the perfect cells differ by up to 0.04 eV, and mostly by under 0.01, so a shift of under 0.1 eV means little. Searching 61 defects again, with three times the random moves, found a lower state at 7 of their 183 stable charges (4%).", "notes": ["H has no core level."], "lines": [{"line": "O 1s", "atom": "O2", "which": "an O that is bonded to H, and is on or near a site of its own, 1.0 Å from the nearest part of the defect", "neighbours_in_r²SCAN": "1 H at 0.99 Å and 3 In at 2.21 to 2.32 Å", "Bader_charge_in_r²SCAN_e": -1.35, "against": "the line of O in the perfect crystal", "shift_eV": {"r²SCAN": 0.78, "HSE06": 0.78, "PBEsol": 0.65}, "agreement_between_methods": "The three methods agree on the sign. They span 0.13 eV, or 18% of their mean size.", "parts_in_r²SCAN_eV": {"initial_state": 0.06, "screening": 0.72}, "alignment_and_images_included_in_r²SCAN_eV": -0.7, "reference_sites_in_r²SCAN": [{"neighbours": "4 In at 2.13 to 2.23 Å", "Bader_charge_e": -1.29}]}, {"line": "O 1s", "atom": "O4", "which": "of the O at and around the defect, the one with the largest initial-state shift, which is on or near a site of its own, 2.4 Å from the nearest part of the defect", "neighbours_in_r²SCAN": "3 In at 2.05 to 2.12 Å", "Bader_charge_in_r²SCAN_e": -1.26, "against": "the line of O in the perfect crystal", "shift_eV": {"r²SCAN": -1.46, "HSE06": -1.5, "PBEsol": -1.39}, "agreement_between_methods": "The three methods agree on the sign. They span 0.11 eV, or 8% of their mean size.", "parts_in_r²SCAN_eV": {"initial_state": -1.56, "screening": 0.1}, "alignment_and_images_included_in_r²SCAN_eV": -0.68, "reference_sites_in_r²SCAN": [{"neighbours": "4 In at 2.13 to 2.23 Å", "Bader_charge_e": -1.29}]}, {"line": "In 3d", "atom": "In14", "which": "of the In at and around the defect, the one with the largest initial-state shift, which is on or near a site of its own, 3.3 Å from the nearest part of the defect", "neighbours_in_r²SCAN": "6 O at 2.08 to 2.26 Å", "Bader_charge_in_r²SCAN_e": 1.94, "against": "the line of In on the same kind of site in the perfect crystal", "shift_eV": {"r²SCAN": -1.0, "HSE06": -1.02, "PBEsol": -0.94}, "shift_from_the_mean_line_of_all_its_sites_eV": {"r²SCAN": -1.04, "HSE06": -1.07, "PBEsol": -0.98}, "agreement_between_methods": "The three methods agree on the sign. They span 0.08 eV, or 8% of their mean size.", "parts_in_r²SCAN_eV": {"initial_state": -1.01, "screening": 0.01}, "alignment_and_images_included_in_r²SCAN_eV": -0.66, "reference_sites_in_r²SCAN": [{"is_this_atom's": true, "share": 0.25, "neighbours": "6 O at 2.18 Å", "Bader_charge_e": 1.94, "shift_from_the_mean_eV": -0.04}, {"share": 0.75, "neighbours": "6 O at 2.13 to 2.23 Å", "Bader_charge_e": 1.93, "shift_from_the_mean_eV": 0.01}]}], "structure_in_r²SCAN": {"shape": "One H lies between the sites, with 1 O at 0.99 Å. A 6-fold site of In is empty, 1.32 Å from the H. The empty site of In is of kind 2 of 2, which has 6 O at 2.13 to 2.23 Å in the perfect crystal.", "largest_force_eV_per_Å": 0.04, "nearest_and_most_shifted_atoms": {"columns": "atom, x, y and z (Å from the defect's middle), Bader charge (e), and initial-state shift (eV; In 3d and O 1s) from its own site in the perfect crystal, or for one of the defect's own atoms from its reference", "rows": ["H1 -0.170 -0.622 0.145 +0.69 –", "O2 -0.867 -0.966 0.761 -1.35 +0.06", "O3 1.253 -0.987 -1.096 -1.26 -1.30", "O4 1.892 1.536 1.326 -1.26 -1.56", "O5 -1.571 1.535 -1.605 -1.26 -1.54", "O6 -1.176 1.962 1.449 -1.27 -1.42", "O7 1.521 2.003 -1.750 -1.26 -1.55", "In8 -2.380 -2.288 -0.163 +1.93 -0.37", "In9 -0.145 -2.287 2.410 +1.93 -0.37", "In10 -2.321 0.332 2.026 +1.93 -0.59", "In11 2.600 0.288 -2.262 +1.93 -0.87", "O12 1.368 -3.261 1.293 -1.29 -0.47", "O13 -1.045 -3.258 -1.573 -1.29 -0.49", "In14 2.643 2.789 -0.154 +1.94 -1.01", "In15 2.681 -2.248 -0.155 +1.92 -0.65", "In16 -2.314 2.796 -0.128 +1.94 -0.94", "In17 -0.177 2.769 -2.630 +1.93 -0.95"]}, "primitive_cell_Å": ["5.0785 5.0785 5.0785", "5.0785 -5.0785 -5.0785", "-5.0785 5.0785 -5.0785"], "supercell_matrix": [[-1, 1, 0], [-1, -1, -2], [-1, -2, -1]], "nearest_image_Å": 14.4}, "run_times": ["r²SCAN relaxation in VASP, with core levels and a triplet's single point (160 atoms): 1,423 s on 16 vCPUs (AMD EPYC).", "r²SCAN relaxation of the perfect cell in VASP, with core levels and Bader charges (160 atoms): 545 s on 16 vCPUs (AMD EPYC).", "r²SCAN single point in VASP, and its Bader charges in critic2, 2 runs (160 atoms): 476 to 965 s each on 16 vCPUs (AMD EPYC, Intel Xeon).", "r²SCAN single points without a core hole and with each, in VASP, from a semilocal warm-up, 3 runs (160 atoms): 1,473 to 4,086 s each on 16 vCPUs (AMD EPYC).", "HSE06 single point without a core hole, in VASP, from a semilocal warm-up, 2 runs (160 atoms): 1,614 to 2,862 s each on 16 vCPUs (AMD EPYC, Intel Xeon).", "HSE06 single point with a core hole, in VASP, from a semilocal warm-up, 6 runs (160 atoms): 1,408 to 2,764 s each on 16 vCPUs (AMD EPYC, Intel Xeon).", "PBEsol single points without a core hole and with each, in VASP, from a semilocal warm-up, 3 runs (160 atoms): 446 to 1,126 s each on 16 vCPUs (AMD EPYC).", "PBEsol single point without a core hole, in VASP, from a semilocal warm-up (160 atoms): 215 s on 16 vCPUs (AMD EPYC)."]}